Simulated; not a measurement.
{"formula": "Ca2MgAu4Sn3", "space_group": "P-4m2", "property": "plasma frequency and Fermi velocity", "method": {"name": "r²SCAN", "program": "The DFT code and BoltzTraP2 26.3.1", "known_error": "In our tests on 28 metals, its plasma frequencies missed the measured ones by 13% in the median and were mostly too high, most of all in the magnets Fe and FeSn, at 1.7 and 2.6 times the measured."}, "notes": ["BoltzTraP2 interpolated the bands from 576 irreducible k-points. The sums over the Fermi surface are at 300 K, without spin–orbit coupling. The plasma frequency is Drude's, unscreened. All electrons are taken to have one mean free path λ, which isn't calculated. Correlations that make electrons heavier are left out."], "structure": {"cell": {"a": 4.524, "c": 11.509}, "sites": [["Ca", "2g", 0, 0.5, 0.2631], ["Mg", "1a", 0, 0, 0], ["Au", "1c", 0.5, 0.5, 0.5], ["Au", "1d", 0, 0, 0.5], ["Au", "2g", 0, 0.5, 0.8653], ["Sn", "1b", 0.5, 0.5, 0], ["Sn", "2g", 0, 0.5, 0.636]], "relaxed_in": "r²SCAN", "starting_structure": "a calculated one from the Alexandria database"}, "values": {"plasma_frequency_eV": 4.95, "rms_fermi_velocity_1e5_m_per_s": 7.44, "resistivity_times_mean_free_path_1e-16_ohm_m2": 16.0, "lowest_plasma_frequency_eV": 4.82, "highest_plasma_frequency_eV": 5.21, "resistivity_times_mean_free_path_along_best_axis_1e-16_ohm_m2": 15.8, "resistivity_times_mean_free_path_along_worst_axis_1e-16_ohm_m2": 16.4}, "ground_state": {"method": "r²SCAN", "program": "dft", "energy_above_hull_meV_per_atom": 69, "magnetic_order": "none"}, "notes_on_the_results": {"notes": ["The plasma frequency is 4.82 eV in the ab plane and 5.21 along c, with a root mean square of 4.95. On their own k-mesh, these sums have 0.40 states per eV and atom at the Fermi level.", "The resistivity times λ is 15.8 × 10⁻¹⁶ Ω m² in the ab plane and 16.4 along c, with a harmonic mean of 16.0."]}, "run_times": {"this_property": ["r²SCAN single point with band energies (10 atoms, 196 k-points, bands at 42 k-points): 48 s on 4 vCPUs (Intel Xeon).", "r²SCAN single point with band energies, 6 runs (10 atoms, 196 k-points): from 10 s (bands at 234 k-points) to 79 s (bands at 320 k-points) on 16 vCPUs, summing to 3.7 min.", "BoltzTraP2, band interpolation and Boltzmann transport, 4 runs (10 atoms, 7 bands): from 6 s (42 irreducible k-points) to 10 s (576 irreducible k-points) on 4 vCPUs (Intel Xeon), summing to 32 s.", "Together these used 65 vCPU-minutes."]}}